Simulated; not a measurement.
{"formula": "FeBr2", "space_group": "P-3m1", "property": "a calculation that gave no result", "of": "the electronic and static permittivities, Born charges and optical vibrations at Γ", "method": {"name": "the dielectric response, starting from the crystal as relaxed in HSEsol", "program": "our DFT code", "in_general": "Perturbation theory gives the electronic permittivity and, except in most magnets, the Born charges. Where it can't take the ground state's functional, another stands in. Harmonic vibrations give the ions' part. Against measurements, r²SCAN's electronic permittivity was typically 5% off (HSE06's 2%), at worst 31% high or 66% low, and the top frequency 3%. Across 120 crystals, r²SCAN's static permittivity was typically 4% off below 20, and 21% above. Our DFT code gives the electrons' response and force constants. A repeat uses VASP. Our own scripts take slopes where runs give only forces or Berry phases, impose symmetry and sum rules, find the modes, and apply Gonze and Lee's formulas."}, "notes": ["Its times may leave out other runs that it had begun."], "structure": {"cell": {"a": 3.737, "c": 6.534}, "sites": [["Fe", "1a", 0, 0, 0], ["Br", "2d", "1/3", "2/3", 0.2245]], "relaxed_in": "HSEsol", "starting_structure": "a measured one from the Crystallography Open Database"}, "notes_on_the_results": {"notes": ["The electrons, or their response, did not reach self-consistency."]}, "run_times": {"this_calculation": ["Our DFT code, HSEsol DFPT Γ-point phonons with their ground state, stopped by an error, 2 runs (12 atoms, 18 k-points, spin-polarised): 7.0 to 14 min each on 32 vCPUs."]}}